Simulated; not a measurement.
{"material": "VN on ZnSe(110)", "family": "semiconductors under one contact", "design": {"semiconductor": "ZnSe", "face": "(110)", "contact": "VN"}, "name": "VN on ZnSe(110)", "semiconductor": "ZnSe", "semiconductor_face": "(110)", "contact": "VN", "contact_structure": "rock salt", "contact_space_group": "Fm-3m", "spin": "none, so any magnetic order is left out", "terminating_element": null, "segregated_element": null, "method": "Periodic cells of alternating semiconductor and contact, each with two interfaces and its own orientation of the contact, which takes the strain. The learned potential PET-MAD chose each cell's endings and arrangement. Our DFT code then relaxed all but the semiconductor's middle in r²SCAN (PAW, 480 eV). A barrier joins r²SCAN's Fermi level to the bulk's HSE06 band edges through the electrostatic potential in that middle, with spin–orbit coupling in the valence edge. It and the interface energy are means of the cell's two interfaces. The interface energy is against the bulk semiconductor and a bulk supercell of the strained contact that is free to distort, at the chemical potentials given, which are in the middle of any range that is left free, and against the pure element for any added atoms. That supercell has the area in which the cell was searched, and is at least 8 Å thick. The interface energy with no reservoir has each cell at the potentials that favour it least, of those that the two crystals allow. A relaxation has settled once its forces are under 0.12 eV/Å and the next step promises under 0.03 eV, or once they are under 0.35 eV/Å and two steps have gained under 0.03 eV.", "check_against_measurements": {"summary": "The calculated electron barriers were compared with 84 published values, for cleanly laid metals and a few silicides on 16 semiconductors, and their difference between two semiconductors under one contact was 0.42 eV off (root mean square), or 0.38 eV without two partly finished cases. Diamond, SiC, GaN and ZnO were then set aside, as their barriers had been 0.6 to 1.2 eV off in separate checks of changing the contact, and on the other eleven it was 0.30 eV off, against 0.58 eV for predicting none, with barriers that were 0.16 eV too low on average, and nearly 0.4 eV on ZnS, ZnTe and CdTe. The difference between two contacts on one III–V crystal was worse than predicting none, and so was that between two nitrides or other such compounds on Si or Ge. On Ge, counting a later comparison, six of the seven contacts that were calculated under 0.35 eV measure 0.49 to 0.60. The ordered alloys, InAs, GaSb, AlSb, AlP, BP, BAs, BeTe, CdSe, the polar faces of CdS, compound contacts on any of these but Si and Ge, hole barriers, interface energies and the effect of changing the face are unchecked.", "properties": {"electron barrier": {"bar": "missed, with an error in a change of 0.42 eV, against a bar of 0.40 and 1.50 for predicting no change, once two partly finished cases are counted", "least_change_taken_as_resolved": "0.45 eV"}}, "failed": {"a barrier's change between two contacts on one III–V crystal": "an error in a change of 0.22 eV, against a bar of 0.40 and 0.17 for predicting no change", "a barrier's change between two nitrides or other such compounds on Si or Ge": "an error in a change of 0.36 eV, against a bar of 0.40 and 0.26 for predicting no change"}}, "notes": ["every interface is clean and at 0 K; the search lets the outer 3 to 4 Å of each crystal mix, which for a reactive metal can take up most or all of the contact, as that may be only 11 Å thick", "the search is short and can miss the lowest arrangement, and the barriers have no image lowering or band bending", "the k-mesh is shifted to leave out the zone's centre, so states at a band's very edge aren't sampled; a negative barrier means that the Fermi level lies in the band, and its size is rough", "VASP supplied the band edges' small steps from the k-mesh to the true extrema, and the spin–orbit shift"], "caution": "Some of these results are doubtful; see the notes after them.", "electron_barrier_eV": 1.38, "hole_barrier_eV": 0.91, "hse06_band_gap_eV": 2.29, "interface_energy_J_per_m2": 1.19, "interface_energy_with_no_reservoir_J_per_m2": 1.8, "values_are": "means over the cells", "cells_without_a_result": 0, "barrier_standard_error_eV": 0.43, "barrier_standard_error_is": "from these cells' scatter", "chemical_potentials_against_the_elements_eV": {"Zn": -0.85, "Se": -0.85, "V": -1.15, "N": -1.15}, "cells": [{"contact_face": "(100)", "contact_strains_percent": [3.7, -2.2], "area_angstrom2": 68.1, "formula": "N54Se43V56Zn39", "electron_barrier_eV": 1.81, "hole_barrier_eV": 0.48, "interface_energy_J_per_m2": 1.19, "rough_electron_barriers_at_the_semiconductors_upper_and_lower_faces_from_the_field_in_its_middle_eV": [1.67, 1.94], "k_mesh": [6, 2, 1], "largest_force_eV_per_angstrom": 0.115, "relaxation_settled": true, "thickest_mixed_layer_angstrom": 0.0, "contact_atoms": 110, "contact_atoms_over_3.6_angstrom_from_the_semiconductors": 82, "structure_from_the_learned_potential": {"lattice_angstrom": [[0.0, 5.667, 0.0], [-12.022, 0.0, 0.0], [0.326, 0.774, 43.396]], "species": ["V", "N", "V", "N", "V", "N", "N", "N", "N", "N", "N", "V", "V", "V", "V", "V", "V", "V", "V", "V", "V", "V", "N", "N", "N", "N", "V", "V", "N", "N", "N", "Se", "Se", "Se", "Zn", "Se", "Se", "Se", "Zn", "Zn", "Zn", "Zn", "Zn", "Zn", "Se", "Se", "Se", "Se", "Se", "Se", "Zn", "Zn", "Zn", "Se", "Se", "Se", "Zn", "Zn", "Zn", "Se", "Se", "Se", "Zn", "Zn", "Zn", "Se", "Se", "Se", "Zn", "Zn", "Zn", "Se", "Se", "Se", "Zn", "Zn", "Zn", "Se", "Se", "Se", "Zn", "Zn", "Zn", "Se", "Se", "Se", "Zn", "Zn", "Zn", "Se", "Se", "Se", "Zn", "Zn", "Zn", "Zn", "Zn", "Zn", "Se", "Se", "Se", "Se", "Zn", "Se", "Zn", "Zn", "Se", "Zn", "Zn", "Se", "Se", "Se", "Se", "N", "N", "V", "N", "V", "N", "N", "V", "N", "V", "N", "V", "V", "V", "V", "V", "V", "V", "N", "N", "N", "V", "V", "N", "N", "V", "V", "N", "N", "N", "V", "N", "N", "N", "N", "N", "N", "N", "N", "V", "V", "V", "V", "V", "V", "V", "V", "N", "N", "N", "N", "N", "N", "N", "N", "V", "V", "V", "V", "V", "V", "V", "V", "N", "N", "N", "N", "N", "N", "N", "N", "V", "V", "V", "V", "V", "V", "V", "V"], "cartesian_positions_angstrom": [[-3.994, 5.935, -16.683], [-8.448, 1.555, -16.477], [-7.014, 3.141, -16.508], [-11.549, 1.546, -16.5], [-0.964, 3.122, -16.538], [-2.404, 1.536, -16.489], [-5.565, 1.541, -16.473], [-8.578, 4.378, -16.444], [-11.411, 4.376, -16.432], [-5.389, 4.403, -16.456], [-2.588, 4.397, -16.458], [-0.961, 5.642, -16.455], [-7.012, 5.65, -16.396], [-9.999, 2.854, -16.304], [-9.99, 5.872, -16.313], [-3.985, 2.797, -16.383], [-8.596, 1.502, -14.56], [-11.406, 1.507, -14.58], [-5.548, 1.675, -14.568], [-2.433, 1.671, -14.582], [-5.601, 4.306, -14.566], [-2.398, 4.276, -14.579], [-7.015, 2.956, -14.492], [-0.964, 2.951, -14.512], [-0.978, 5.836, -14.455], [-7.002, 5.847, -14.41], [-8.452, 4.498, -14.376], [-11.557, 4.51, -14.391], [-3.994, 2.984, -14.392], [-10.006, 5.8, -14.255], [-9.998, 2.95, -14.338], [-3.981, 5.802, -13.165], [-7.985, 4.219, -11.906], [-0.034, 4.224, -11.924], [-10.024, 3.18, -11.375], [-2.039, 1.54, -10.174], [-5.979, 1.542, -10.177], [-10.02, 1.343, -9.893], [-7.881, 5.76, -9.982], [-0.134, 5.758, -9.988], [-4.012, 0.362, -9.587], [-6.04, 2.788, -8.094], [-1.974, 2.787, -8.094], [-10.019, 2.87, -7.979], [-0.012, 4.263, -8.016], [-8.005, 4.262, -8.014], [-4.008, 4.218, -8.0], [-2.004, 1.417, -6.011], [-10.018, 1.417, -6.011], [-6.011, 1.417, -6.011], [0.0, 0.0, -6.011], [-8.014, 0.0, -6.011], [-4.007, 0.0, -6.011], [0.0, 4.25, -4.007], [-8.014, 4.25, -4.007], [-4.007, 4.25, -4.007], [-10.018, 2.834, -4.007], [-6.011, 2.834, -4.007], [-2.004, 2.834, -4.007], [-10.018, 1.417, -2.004], [-6.011, 1.417, -2.004], [-2.004, 1.417, -2.004], [-8.014, 0.0, -2.004], [-4.007, 0.0, -2.004], [0.0, 0.0, -2.004], [-8.014, 4.25, 0.0], [-4.007, 4.25, 0.0], [0.0, 4.25, 0.0], [-6.011, 2.834, 0.0], [-2.004, 2.834, 0.0], [-10.018, 2.834, 0.0], [-6.011, 1.417, 2.004], [-2.004, 1.417, 2.004], [-10.018, 1.417, 2.004], [-4.007, 0.0, 2.004], [0.0, 0.0, 2.004], [-8.014, 0.0, 2.004], [-4.007, 4.25, 4.007], [0.0, 4.25, 4.007], [-8.014, 4.25, 4.007], [-2.004, 2.834, 4.007], [-10.018, 2.834, 4.007], [-6.011, 2.834, 4.007], [-2.004, 1.417, 6.011], [-10.018, 1.417, 6.011], [-6.011, 1.417, 6.011], [0.0, 0.0, 6.011], [-8.014, 0.0, 6.011], [-4.007, 0.0, 6.011], [-4.026, 4.236, 7.982], [-8.016, 4.264, 8.031], [-12.0, 4.232, 7.983], [-2.004, 2.856, 7.999], [-6.045, 2.812, 8.046], [-9.98, 2.805, 8.051], [-4.039, 5.701, 9.938], [-11.998, 5.706, 9.93], [-8.002, 5.557, 10.151], [-6.044, 1.413, 10.062], [-2.005, 1.424, 9.991], [-9.984, 1.41, 10.075], [-4.044, 4.209, 11.881], [-2.021, 2.89, 11.964], [-12.003, 4.23, 11.892], [-6.131, 2.832, 12.116], [-9.887, 2.897, 12.076], [-7.996, 4.347, 12.234], [-4.038, 0.184, 13.589], [-11.968, 0.345, 13.419], [-2.002, 1.419, 13.986], [-5.949, 1.428, 14.155], [-10.226, 1.689, 14.2], [-3.681, 3.798, 15.624], [-6.713, 3.698, 16.617], [-0.539, 3.659, 16.51], [-5.386, 2.132, 16.697], [-9.62, 3.739, 16.638], [-8.203, 2.366, 16.932], [-6.831, 0.848, 16.829], [-3.642, 0.851, 16.682], [-1.942, 2.033, 16.621], [-0.443, 0.817, 16.626], [-5.372, 5.224, 16.847], [-9.6, 0.842, 16.904], [-1.865, 5.141, 16.797], [-11.026, 2.367, 16.694], [-8.154, 5.027, 16.958], [-11.129, 5.043, 16.896], [-3.632, 1.02, 18.547], [-6.588, 3.778, 18.658], [-0.594, 3.617, 18.558], [-2.146, 2.327, 18.648], [-5.031, 5.114, 18.742], [-5.154, 2.302, 18.72], [-9.678, 3.61, 18.707], [-6.562, 0.797, 18.832], [-2.148, 5.079, 18.678], [-8.083, 2.307, 18.851], [-0.722, 0.921, 18.628], [-9.651, 1.041, 18.798], [-8.179, 5.103, 18.842], [-11.184, 2.251, 18.76], [-11.156, 5.122, 18.779], [-3.624, 3.601, 18.948], [-9.731, 3.69, 20.818], [-6.58, 3.722, 20.765], [-3.714, 3.721, 20.855], [-0.588, 3.684, 20.695], [-9.622, 0.865, 20.859], [-6.728, 0.872, 20.866], [-3.565, 0.872, 20.71], [-0.717, 0.875, 20.729], [-8.151, 5.0, 20.915], [-5.147, 5.28, 20.848], [-2.104, 5.024, 20.812], [-11.236, 5.179, 20.889], [-8.167, 2.439, 20.937], [-5.142, 2.157, 20.812], [-2.154, 2.416, 20.781], [-11.164, 2.124, 20.868], [-8.074, 2.298, 22.879], [-5.248, 2.286, 22.837], [-2.086, 2.295, 22.803], [-11.283, 2.309, 22.822], [-8.279, 5.131, 22.891], [-5.085, 5.124, 22.864], [-2.228, 5.135, 22.841], [-11.098, 5.127, 22.889], [-6.68, 3.855, 22.77], [-3.663, 3.548, 22.952], [-0.686, 3.876, 22.699], [-9.677, 3.572, 22.878], [-6.662, 0.693, 22.889], [-3.676, 1.013, 22.697], [-0.639, 0.728, 22.747], [-9.69, 1.05, 22.892], [-6.729, 0.902, 24.91], [-3.637, 0.887, 24.78], [-0.621, 0.914, 24.842], [-9.677, 0.908, 24.941], [-6.628, 3.731, 24.851], [-3.661, 3.73, 24.912], [-0.68, 3.728, 24.807], [-9.704, 3.756, 24.932], [-5.16, 2.242, 24.88], [-2.162, 2.285, 24.86], [-11.084, 2.331, 24.772], [-8.25, 2.381, 24.821], [-5.191, 5.255, 24.916], [-2.096, 5.21, 24.949], [-11.267, 5.118, 24.971], [-8.154, 5.057, 24.899]]}, "structure_relaxed_in_r2scan": {"lattice_angstrom": [[0.0, 5.667, 0.0], [-12.022, 0.0, 0.0], [0.283, 0.737, 43.324]], "species": ["V", "N", "V", "N", "V", "N", "N", "N", "N", "N", "N", "V", "V", "V", "V", "V", "V", "V", "V", "V", "V", "V", "N", "N", "N", "N", "V", "V", "N", "N", "N", "Se", "Se", "Se", "Zn", "Se", "Se", "Se", "Zn", "Zn", "Zn", "Zn", "Zn", "Zn", "Se", "Se", "Se", "Se", "Se", "Se", "Zn", "Zn", "Zn", "Se", "Se", "Se", "Zn", "Zn", "Zn", "Se", "Se", "Se", "Zn", "Zn", "Zn", "Se", "Se", "Se", "Zn", "Zn", "Zn", "Se", "Se", "Se", "Zn", "Zn", "Zn", "Se", "Se", "Se", "Zn", "Zn", "Zn", "Se", "Se", "Se", "Zn", "Zn", "Zn", "Se", "Se", "Se", "Zn", "Zn", "Zn", "Zn", "Zn", "Zn", "Se", "Se", "Se", "Se", "Zn", "Se", "Zn", "Zn", "Se", "Zn", "Zn", "Se", "Se", "Se", "Se", "N", "N", "V", "N", "V", "N", "N", "V", "N", "V", "N", "V", "V", "V", "V", "V", "V", "V", "N", "N", "N", "V", "V", "N", "N", "V", "V", "N", "N", "N", "V", "N", "N", "N", "N", "N", "N", "N", "N", "V", "V", "V", "V", "V", "V", "V", "V", "N", "N", "N", "N", "N", "N", "N", "N", "V", "V", "V", "V", "V", "V", "V", "V", "N", "N", "N", "N", "N", "N", "N", "N", "V", "V", "V", "V", "V", "V", "V", "V"], "cartesian_positions_angstrom": [[-4.032, 5.888, -16.589], [-8.551, 1.48, -16.453], [-7.09, 3.027, -16.447], [-11.552, 1.502, -16.494], [-1.003, 3.061, -16.486], [-2.407, 1.46, -16.408], [-5.661, 1.438, -16.397], [-8.626, 4.322, -16.48], [-11.465, 4.309, -16.456], [-5.444, 4.315, -16.411], [-2.647, 4.311, -16.416], [-0.993, 5.524, -16.431], [-7.099, 5.534, -16.437], [-10.014, 2.935, -16.271], [-10.09, 5.792, -16.277], [-4.051, 2.621, -16.444], [-8.711, 1.381, -14.538], [-11.408, 1.429, -14.575], [-5.678, 1.614, -14.545], [-2.396, 1.627, -14.559], [-5.686, 4.189, -14.56], [-2.374, 4.183, -14.57], [-7.126, 2.819, -14.388], [-0.925, 2.856, -14.457], [-0.971, 5.73, -14.451], [-7.065, 5.707, -14.442], [-8.485, 4.207, -14.347], [-11.42, 4.389, -14.347], [-4.042, 2.871, -14.424], [-10.009, 5.672, -14.207], [-10.03, 2.849, -14.197], [-4.024, 5.722, -13.259], [-7.954, 4.186, -11.855], [-0.039, 4.199, -11.894], [-10.014, 3.228, -11.29], [-2.049, 1.535, -10.181], [-5.963, 1.538, -10.175], [-10.023, 1.334, -9.883], [-7.877, 5.783, -9.971], [-0.14, 5.769, -9.982], [-4.006, 0.354, -9.539], [-6.044, 2.783, -8.084], [-1.971, 2.779, -8.087], [-10.02, 2.876, -7.964], [-0.016, 4.263, -8.021], [-8.001, 4.264, -8.018], [-4.006, 4.203, -7.987], [-2.004, 1.417, -6.011], [-10.018, 1.417, -6.011], [-6.011, 1.417, -6.011], [0.0, 0.0, -6.011], [-8.014, 0.0, -6.011], [-4.007, 0.0, -6.011], [0.0, 4.25, -4.007], [-8.014, 4.25, -4.007], [-4.007, 4.25, -4.007], [-10.018, 2.834, -4.007], [-6.011, 2.834, -4.007], [-2.004, 2.834, -4.007], [-10.018, 1.417, -2.004], [-6.011, 1.417, -2.004], [-2.004, 1.417, -2.004], [-8.014, 0.0, -2.004], [-4.007, 0.0, -2.004], [0.0, 0.0, -2.004], [-8.014, 4.25, 0.0], [-4.007, 4.25, 0.0], [0.0, 4.25, 0.0], [-6.011, 2.834, 0.0], [-2.004, 2.834, 0.0], [-10.018, 2.834, 0.0], [-6.011, 1.417, 2.004], [-2.004, 1.417, 2.004], [-10.018, 1.417, 2.004], [-4.007, 0.0, 2.004], [0.0, 0.0, 2.004], [-8.014, 0.0, 2.004], [-4.007, 4.25, 4.007], [0.0, 4.25, 4.007], [-8.014, 4.25, 4.007], [-2.004, 2.834, 4.007], [-10.018, 2.834, 4.007], [-6.011, 2.834, 4.007], [-2.004, 1.417, 6.011], [-10.018, 1.417, 6.011], [-6.011, 1.417, 6.011], [0.0, 0.0, 6.011], [-8.014, 0.0, 6.011], [-4.007, 0.0, 6.011], [-4.032, 4.232, 7.986], [-8.018, 4.265, 8.043], [-12.005, 4.229, 7.986], [-2.01, 2.855, 7.992], [-6.053, 2.81, 8.039], [-9.981, 2.806, 8.041], [-4.049, 5.7, 9.927], [-12.002, 5.709, 9.912], [-8.012, 5.559, 10.152], [-6.049, 1.413, 10.066], [-2.013, 1.418, 9.99], [-9.992, 1.413, 10.072], [-4.062, 4.21, 11.884], [-2.033, 2.902, 11.937], [-12.012, 4.231, 11.889], [-6.152, 2.837, 12.097], [-9.901, 2.907, 12.056], [-8.01, 4.352, 12.248], [-4.042, 0.223, 13.559], [-11.932, 0.36, 13.394], [-1.992, 1.416, 13.961], [-6.008, 1.367, 14.116], [-10.188, 1.682, 14.18], [-3.794, 3.703, 15.568], [-6.873, 3.583, 16.553], [-0.626, 3.602, 16.415], [-5.606, 2.167, 16.625], [-9.73, 3.668, 16.624], [-8.408, 2.204, 16.917], [-6.893, 0.757, 16.773], [-3.679, 0.79, 16.684], [-1.912, 2.079, 16.576], [-0.531, 0.762, 16.538], [-5.513, 5.045, 16.821], [-9.728, 0.739, 16.848], [-1.945, 5.072, 16.724], [-11.123, 2.289, 16.693], [-8.224, 4.961, 16.924], [-11.227, 5.03, 16.854], [-3.518, 0.792, 18.451], [-6.581, 3.72, 18.629], [-0.774, 3.611, 18.505], [-2.271, 2.267, 18.637], [-5.088, 5.07, 18.727], [-5.172, 2.181, 18.683], [-9.787, 3.463, 18.701], [-6.614, 0.747, 18.794], [-2.276, 4.958, 18.694], [-8.146, 2.222, 18.809], [-0.882, 0.773, 18.551], [-9.774, 0.998, 18.81], [-8.253, 5.013, 18.797], [-11.367, 2.186, 18.733], [-11.295, 5.028, 18.735], [-3.79, 3.556, 18.969], [-9.845, 3.625, 20.765], [-6.644, 3.643, 20.74], [-3.765, 3.646, 20.826], [-0.784, 3.606, 20.701], [-9.796, 0.804, 20.777], [-6.799, 0.78, 20.813], [-3.65, 0.783, 20.707], [-0.775, 0.813, 20.714], [-8.242, 4.86, 20.829], [-5.199, 5.249, 20.787], [-2.121, 5.051, 20.923], [-11.426, 5.044, 20.888], [-8.259, 2.362, 20.822], [-5.225, 2.066, 20.833], [-2.287, 2.195, 20.896], [-11.308, 2.195, 20.887], [-8.153, 2.222, 22.761], [-5.354, 2.211, 22.851], [-2.154, 2.222, 22.873], [-11.417, 2.205, 22.818], [-8.409, 5.018, 22.755], [-5.186, 5.072, 22.838], [-2.368, 5.05, 22.89], [-11.155, 5.048, 22.792], [-6.746, 3.812, 22.782], [-3.766, 3.432, 22.768], [-0.767, 3.837, 22.767], [-9.795, 3.405, 22.824], [-6.792, 0.582, 22.836], [-3.756, 0.977, 22.715], [-0.773, 0.602, 22.828], [-9.778, 1.003, 22.76], [-6.803, 0.838, 24.842], [-3.728, 0.808, 24.818], [-0.727, 0.784, 24.843], [-9.748, 0.773, 24.862], [-6.768, 3.622, 24.846], [-3.788, 3.629, 24.826], [-0.712, 3.634, 24.822], [-9.746, 3.654, 24.878], [-5.249, 2.152, 24.941], [-2.25, 2.273, 24.948], [-11.14, 2.222, 24.731], [-8.42, 2.209, 24.68], [-5.287, 5.118, 24.941], [-2.244, 5.042, 24.935], [-11.251, 5.063, 24.717], [-8.154, 5.048, 24.665]]}}, {"contact_face": "(110)", "contact_strains_percent": [-2.2, -2.2], "area_angstrom2": 45.4, "formula": "N34Se29V32Zn28", "electron_barrier_eV": 0.96, "hole_barrier_eV": 1.33, "interface_energy_J_per_m2": 1.18, "rough_electron_barriers_at_the_semiconductors_upper_and_lower_faces_from_the_field_in_its_middle_eV": [0.86, 1.05], "k_mesh": [4, 4, 1], "largest_force_eV_per_angstrom": 0.095, "relaxation_settled": true, "thickest_mixed_layer_angstrom": 0.0, "contact_atoms": 66, "contact_atoms_over_3.6_angstrom_from_the_semiconductors": 47, "structure_from_the_learned_potential": {"lattice_angstrom": [[4.007, 5.667, 0.0], [-4.007, 5.667, 0.0], [-1.966, 0.307, 41.992]], "species": ["V", "V", "N", "N", "N", "N", "V", "V", "N", "N", "V", "N", "N", "V", "V", "V", "V", "V", "N", "N", "N", "N", "Zn", "Zn", "Se", "Se", "Se", "Se", "Zn", "Zn", "Se", "Se", "Zn", "Zn", "Zn", "Zn", "Se", "Se", "Se", "Se", "Zn", "Zn", "Se", "Se", "Zn", "Zn", "Se", "Se", "Zn", "Zn", "Se", "Se", "Zn", "Zn", "Se", "Se", "Zn", "Zn", "Se", "Se", "Zn", "Zn", "Se", "Se", "Zn", "Zn", "Se", "Se", "Zn", "Zn", "Se", "Zn", "Zn", "Se", "Zn", "Se", "Se", "Zn", "Se", "N", "N", "V", "V", "V", "N", "N", "N", "N", "V", "V", "V", "V", "V", "V", "V", "N", "N", "N", "N", "N", "N", "N", "N", "V", "V", "V", "V", "N", "N", "N", "N", "V", "V", "V", "V", "N", "N", "N", "N", "V", "V", "V", "V"], "cartesian_positions_angstrom": [[-1.999, 8.041, -19.008], [2.01, 8.041, -19.009], [-0.001, 7.936, -19.014], [-0.001, 2.274, -19.011], [0.011, 10.743, -18.848], [0.01, 5.079, -18.853], [2.02, 4.952, -18.908], [-1.987, 4.952, -18.909], [2.007, 6.59, -17.555], [-2.001, 6.59, -17.555], [0.0, 6.639, -17.436], [2.005, 3.702, -17.443], [-2.002, 3.702, -17.444], [0.0, 0.97, -17.432], [-0.001, 9.637, -17.098], [-0.001, 3.97, -17.099], [2.003, 7.928, -16.27], [-2.004, 7.928, -16.27], [0.003, 2.335, -16.104], [0.003, 8.001, -16.105], [-0.001, 10.89, -15.968], [-0.001, 5.222, -15.97], [0.002, 11.348, -14.032], [0.002, 5.68, -14.034], [2.005, 7.056, -13.895], [-2.002, 7.056, -13.895], [0.0, 4.25, -12.055], [0.0, 9.917, -12.053], [-2.002, 8.536, -11.96], [2.005, 8.536, -11.96], [-2.003, 7.081, -10.0], [2.003, 7.081, -10.0], [0.001, 11.332, -10.04], [0.001, 5.664, -10.041], [-2.002, 8.506, -8.001], [2.005, 8.506, -8.001], [0.0, 9.922, -8.025], [0.0, 4.255, -8.025], [-2.004, 7.084, -6.011], [2.004, 7.084, -6.011], [0.0, 0.0, -6.011], [0.0, 5.667, -6.011], [0.0, 9.918, -4.007], [0.0, 4.25, -4.007], [-2.004, 8.501, -4.007], [-2.004, 2.834, -4.007], [-2.004, 7.084, -2.004], [2.004, 7.084, -2.004], [0.0, 0.0, -2.004], [0.0, 5.667, -2.004], [0.0, 9.918, 0.0], [0.0, 4.25, 0.0], [-2.004, 8.501, 0.0], [-2.004, 2.834, 0.0], [-2.004, 7.084, 2.004], [2.004, 7.084, 2.004], [0.0, 0.0, 2.004], [0.0, 5.667, 2.004], [0.0, 9.918, 4.007], [0.0, 4.25, 4.007], [2.004, 2.834, 4.007], [-2.004, 2.834, 4.007], [-2.004, 7.084, 6.011], [2.004, 7.084, 6.011], [0.0, 0.0, 6.011], [0.0, 5.667, 6.011], [0.0, 4.251, 8.023], [0.001, 9.918, 8.023], [2.006, 8.524, 7.958], [-2.003, 8.482, 8.055], [2.005, 7.029, 9.885], [-0.031, 5.67, 10.02], [0.034, 11.335, 10.021], [-2.003, 7.126, 10.141], [2.008, 8.513, 11.784], [-0.047, 4.242, 12.031], [0.054, 9.907, 12.034], [-2.001, 8.571, 12.16], [2.008, 6.561, 13.375], [-2.002, 8.292, 14.124], [-1.999, 5.422, 14.195], [0.117, 11.095, 14.328], [-0.11, 5.428, 14.328], [-1.997, 7.055, 15.29], [0.027, 9.658, 15.457], [-0.022, 3.989, 15.459], [0.021, 1.157, 15.639], [-0.01, 6.825, 15.637], [2.004, 3.981, 15.629], [-2.003, 4.145, 15.738], [2.008, 6.712, 15.776], [-0.006, 2.709, 16.912], [0.015, 8.378, 16.91], [0.053, 5.348, 16.998], [-0.039, 11.016, 16.995], [-1.999, 8.23, 16.996], [2.008, 8.214, 17.015], [-1.998, 5.352, 17.158], [2.012, 5.372, 17.189], [0.016, 3.961, 18.578], [-0.004, 6.849, 18.451], [0.013, 9.628, 18.578], [-0.0, 1.182, 18.451], [1.989, 6.89, 18.655], [-1.996, 3.798, 18.582], [-2.016, 6.873, 18.612], [2.009, 3.797, 18.602], [-1.976, 5.368, 19.99], [-1.965, 8.203, 20.16], [2.032, 5.37, 20.007], [2.042, 8.205, 20.182], [0.051, 8.135, 20.0], [0.042, 11.243, 20.022], [0.047, 2.466, 19.999], [0.034, 5.576, 20.023], [0.021, 1.137, 21.599], [0.03, 4.036, 21.45], [0.021, 6.804, 21.599], [0.029, 9.703, 21.45], [2.026, 4.067, 21.65], [2.011, 6.67, 21.587], [-1.981, 4.071, 21.643], [-1.995, 6.672, 21.567]]}, "structure_relaxed_in_r2scan": {"lattice_angstrom": [[4.007, 5.667, 0.0], [-4.007, 5.667, 0.0], [-2.006, 0.388, 42.093]], "species": ["V", "V", "N", "N", "N", "N", "V", "V", "N", "N", "V", "N", "N", "V", "V", "V", "V", "V", "N", "N", "N", "N", "Zn", "Zn", "Se", "Se", "Se", "Se", "Zn", "Zn", "Se", "Se", "Zn", "Zn", "Zn", "Zn", "Se", "Se", "Se", "Se", "Zn", "Zn", "Se", "Se", "Zn", "Zn", "Se", "Se", "Zn", "Zn", "Se", "Se", "Zn", "Zn", "Se", "Se", "Zn", "Zn", "Se", "Se", "Zn", "Zn", "Se", "Se", "Zn", "Zn", "Se", "Se", "Zn", "Zn", "Se", "Zn", "Zn", "Se", "Zn", "Se", "Se", "Zn", "Se", "N", "N", "V", "V", "V", "N", "N", "N", "N", "V", "V", "V", "V", "V", "V", "V", "N", "N", "N", "N", "N", "N", "N", "N", "V", "V", "V", "V", "N", "N", "N", "N", "V", "V", "V", "V", "N", "N", "N", "N", "V", "V", "V", "V"], "cartesian_positions_angstrom": [[-2.006, 7.918, -19.005], [2.009, 7.917, -19.005], [-0.001, 7.87, -19.056], [-0.001, 2.21, -19.052], [-0.001, 10.671, -18.836], [-0.001, 5.007, -18.839], [2.001, 4.821, -18.937], [-1.999, 4.822, -18.937], [2.003, 6.481, -17.576], [-2.005, 6.481, -17.577], [-0.001, 6.658, -17.547], [2.002, 3.599, -17.464], [-2.004, 3.6, -17.464], [-0.002, 0.985, -17.546], [-0.002, 9.612, -17.085], [-0.002, 3.948, -17.089], [2.015, 7.853, -16.292], [-2.018, 7.852, -16.292], [-0.002, 2.272, -16.126], [-0.002, 7.936, -16.142], [-0.001, 10.806, -15.962], [-0.001, 5.135, -15.961], [-0.001, 11.358, -14.061], [-0.001, 5.692, -14.063], [2.001, 7.057, -13.872], [-2.004, 7.056, -13.872], [-0.001, 4.254, -12.056], [-0.001, 9.921, -12.055], [-2.005, 8.537, -11.946], [2.003, 8.537, -11.946], [-2.004, 7.084, -9.989], [2.003, 7.084, -9.989], [-0.001, 11.334, -10.046], [-0.001, 5.667, -10.047], [-2.004, 8.51, -8.001], [2.003, 8.51, -8.001], [-0.0, 9.928, -8.023], [-0.0, 4.261, -8.024], [-2.004, 7.084, -6.011], [2.004, 7.084, -6.011], [0.0, 0.0, -6.011], [0.0, 5.667, -6.011], [0.0, 9.918, -4.007], [0.0, 4.25, -4.007], [-2.004, 8.501, -4.007], [-2.004, 2.834, -4.007], [-2.004, 7.084, -2.004], [2.004, 7.084, -2.004], [0.0, 0.0, -2.004], [0.0, 5.667, -2.004], [0.0, 9.918, 0.0], [0.0, 4.25, 0.0], [-2.004, 8.501, 0.0], [-2.004, 2.834, 0.0], [-2.004, 7.084, 2.004], [2.004, 7.084, 2.004], [0.0, 0.0, 2.004], [0.0, 5.667, 2.004], [0.0, 9.918, 4.007], [0.0, 4.25, 4.007], [2.004, 2.834, 4.007], [-2.004, 2.834, 4.007], [-2.004, 7.084, 6.011], [2.004, 7.084, 6.011], [0.0, 0.0, 6.011], [0.0, 5.667, 6.011], [-0.002, 4.25, 8.015], [0.001, 9.917, 8.015], [2.003, 8.523, 7.961], [-2.004, 8.477, 8.063], [2.003, 7.026, 9.878], [-0.036, 5.67, 10.016], [0.036, 11.337, 10.016], [-2.004, 7.129, 10.146], [2.003, 8.501, 11.786], [-0.058, 4.235, 12.002], [0.057, 9.902, 12.002], [-2.004, 8.588, 12.188], [2.003, 6.58, 13.408], [-2.004, 8.244, 14.126], [-2.004, 5.408, 14.258], [0.114, 11.041, 14.338], [-0.115, 5.374, 14.338], [-2.004, 7.042, 15.288], [0.009, 9.588, 15.441], [-0.01, 3.922, 15.44], [0.033, 1.067, 15.686], [-0.036, 6.734, 15.687], [2.003, 3.981, 15.654], [-2.003, 4.058, 15.771], [2.003, 6.673, 15.827], [0.001, 2.668, 16.931], [-0.003, 8.334, 16.931], [0.035, 5.258, 17.022], [-0.038, 10.927, 17.021], [-2.005, 8.204, 17.021], [2.002, 8.156, 17.048], [-2.005, 5.299, 17.196], [2.002, 5.32, 17.228], [-0.005, 3.898, 18.626], [0.001, 6.806, 18.462], [0.002, 9.565, 18.627], [-0.003, 1.139, 18.462], [2.003, 6.852, 18.692], [-2.007, 3.791, 18.581], [-2.005, 6.908, 18.652], [2.004, 3.746, 18.625], [-2.006, 5.365, 20.03], [-2.006, 8.196, 20.221], [2.001, 5.362, 20.056], [2.001, 8.199, 20.224], [0.018, 8.027, 20.068], [0.003, 11.253, 20.073], [-0.017, 2.36, 20.068], [-0.002, 5.585, 20.073], [0.001, 1.108, 21.7], [-0.001, 4.022, 21.514], [0.001, 6.774, 21.7], [-0.004, 9.689, 21.515], [2.001, 4.086, 21.72], [2.0, 6.676, 21.669], [-2.006, 4.092, 21.712], [-2.007, 6.674, 21.655]]}}], "notes_on_the_results": {"notes": ["in cell 1 the two interfaces together are rich in the semiconductor's anions, as the search could choose among a face's endings and add atoms; a real contact with fewer to draw on could have another barrier", "at this strain the contact's ideal crystal is unstable, and distorts in the cell as it does in the bulk; the interface energy is rough, since a thin film needn't distort just as that bulk does, and each 0.03 eV an atom between them is worth about 0.4 J/m², or 31% of the interface energy", "the search could add or remove atoms at the chemical potentials given, as if from a reservoir, and the interface energy includes what that gained; had the two crystals been their only source, with pure elements left over, the same cells would give 1.80 J/m², or less if those elements reacted in turn", "the calculated gap is 0.2 to 0.4 eV narrower than the measured one"]}, "run_times": ["structure search with the learned potential PET-MAD, 3 runs (123 to 192 atoms): 742 to 951 s each on 16 vCPUs (AMD EPYC).", "r²SCAN relaxation in our DFT code, 2 runs (123 to 192 atoms): 365 to 2,027 s each on 16 vCPUs (AMD EPYC, Intel Xeon).", "r²SCAN single point in our DFT code (192 atoms): 350 s on 60 vCPUs (AMD EPYC).", "r²SCAN single point in our DFT code (123 atoms): 157 s on 16 vCPUs (AMD EPYC).", "relaxation of the strained bulk contact with the learned potential PET-MAD, 2 runs (2 atoms): 14 to 17 s each on 4 vCPUs (AMD EPYC).", "relaxations of a shaken bulk supercell with the learned potential PET-MAD, 2 runs (48 to 64 atoms): 38 to 79 s each on 16 vCPUs (AMD EPYC).", "r²SCAN relaxation of a bulk supercell of the contact in our DFT code, 2 runs (48 to 64 atoms): 85 to 185 s each on 16 vCPUs (AMD EPYC, Intel Xeon).", "r²SCAN single point of a bulk supercell of the contact in our DFT code, 4 runs (48 to 64 atoms): 18 to 93 s each on 16 vCPUs (AMD EPYC, Intel Xeon).", "r²SCAN single points of the bulk references in our DFT code (2 atoms): 15 s on 16 vCPUs (Intel Xeon)."]}